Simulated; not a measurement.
{"formula": "Cu4Hf7S16", "space_group": "R3m", "property": "refractive index and optical absorption", "method": {"name": "r²SCAN by independent particles, moved to HSE06's gap, without excitons, local fields, phonons or spin–orbit coupling", "program": "dft", "known_error": "In our tests on 54 crystals with direct gaps over 1.2 eV, it missed the refractive index measured below the gap by 3% on average, while Abbe numbers were about a quarter too high, and absorption near the edge was often only half the measured."}, "notes": ["The onsets share the error of HSE06's gap. In our tests on nine compounds of Cu with an early transition metal, HSE06 was usually too wide, by 0.3 eV on average, and in two such oxides of Ag it was within 0.25.", "The remaining notes are on the crystal's structure and ground state.", "r²SCAN puts Cu's and Ag's filled d levels too high, so such a compound's gap is typically 0.6 to 1.1 eV too narrow, and can close."], "caution": "Some of these results are doubtful; see the notes after them.", "structure": {"cell": {"a": 7.366, "c": 35.621}, "sites": [["Cu", "3a", 0, 0, 0], ["Cu", "3a", 0, 0, 0.1188], ["Cu", "3a", 0, 0, 0.287], ["Cu", "3a", 0, 0, 0.6202], ["Hf", "3a", 0, 0, 0.81], ["Hf", "9b", 0.1614, 0.8386, 0.3892], ["Hf", "9b", 0.1675, 0.8325, 0.8927], ["S", "3a", 0, 0, 0.1845], ["S", "3a", 0, 0, 0.4305], ["S", "3a", 0, 0, 0.6841], ["S", "3a", 0, 0, 0.9334], ["S", "9b", 0.1601, 0.8399, 0.7656], ["S", "9b", 0.1677, 0.8323, 0.2634], ["S", "9b", 0.1705, 0.8295, 0.0176], ["S", "9b", 0.1742, 0.8258, 0.5175]], "relaxed_in": "r²SCAN", "starting_structure": "a guess, made by putting other elements into another crystal's structure, and relaxing or resizing it with learned potentials"}, "values": {"refractive_index_at_long_wavelengths": 2.94, "electronic_permittivity": 8.66, "refractive_index_at_589_nm": 3.42, "refractive_index_at_589_nm_by_polarisation": {"across c": 3.43, "along c": 3.4}, "birefringence_at_long_wavelengths": 0.026, "birefringence_at_589_nm": 0.034, "abbe_number": null, "onset_of_direct_absorption_at_1_per_μm_eV": 1.33, "onset_above_band_gap_eV": 0.12, "onset_of_direct_absorption_at_10_per_μm_eV": 2.32, "direct_absorption_at_589_nm_per_μm": 7.3, "efficiency_of_an_ideal_solar_cell_0.5_μm_thick_by_direct_absorption_percent": 28.1}, "ground_state": {"method": "r²SCAN", "program": "dft", "energy_above_hull_meV_per_atom": 0, "magnetic_order": "none"}, "notes_on_the_results": {"notes": ["Every transition is moved up by 0.67 eV, which makes the least direct gap 1.21 eV, as in HSE06. That is also its band gap.", "The transition across r²SCAN's least direct gap, at Γ, is weak: its Kane energy 2|p|²/m is 0.16 eV, as a mean over polarisations (0.24 across c and 0.00 along c). That is summed over the 2 transitions within about 0.03 eV of the lowest. The first transition at that point whose mean Kane energy is 1 eV or more lies 1.67 eV higher.", "Some polarisation reaches 1 per μm at 1.31 eV, and at 1.56 eV all of them do, a spread of 0.25 eV. By axis, it is first reached at 1.56 eV across c and 1.31 eV along c.", "Up to 8 eV, the mean ε₂, smoothed by 0.1 eV, has a peak of 11 at 3.2 eV.", "Light of 589 nm lies above the direct gap, so the index there is the real part of a complex one, which we haven't tested and which can change fast with the wavelength. The mean index rises by 0.2082 from 656 to 486 nm, for an Abbe number of 11.6, which doesn't count, since the crystal absorbs at or near those wavelengths.", "Sunlight (AM1.5G) offers 39.3 mA/cm² above the band gap of 1.21 eV, of which a film 500 nm thick on a mirror, with no reflection at its front, absorbs 33.4. With only the radiative loss of a perfect absorber with that gap, a film's efficiency would be 28.1%. That is as uncertain as the absorption near the edge.", "The shift exceeds the gap that it corrects, so the strength of the absorption near the edge is uncertain."]}, "run_times": {"this_property": ["HSE06 single point (27 atoms, 32 k-points): 58 s on 16 vCPUs (AMD EPYC).", "r²SCAN single point with independent-particle optics (27 atoms, 64 k-points, 318 bands, k·p interpolation between the k-points): 5.1 min on 4 vCPUs (Intel Xeon).", "r²SCAN single point with independent-particle optics (27 atoms, 64 k-points, 1 k-point for the optics, 73 empty bands): 3.4 min on 4 vCPUs (Intel Xeon).", "Together these used 49 vCPU-minutes."]}}